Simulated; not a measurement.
{"formula": "Ba3Ga4Al2", "space_group": "C2/m", "property": "plasma frequency and Fermi velocity", "method": {"name": "r²SCAN", "program": "The DFT code and BoltzTraP2 26.3.1", "known_error": "In our tests on 28 metals, its plasma frequencies missed the measured ones by 13% in the median and were mostly too high, most of all in the magnets Fe and FeSn, at 1.7 and 2.6 times the measured."}, "notes": ["BoltzTraP2 interpolated the bands from 1690 irreducible k-points. The sums over the Fermi surface are at 300 K, without spin–orbit coupling. The plasma frequency is Drude's, unscreened. All electrons are taken to have one mean free path λ, which isn't calculated. Correlations that make electrons heavier are left out."], "values": {"plasma_frequency_eV": 2.7, "rms_fermi_velocity_1e5_m_per_s": 4.1, "resistivity_times_mean_free_path_1e-16_ohm_m2": 30.4, "lowest_plasma_frequency_eV": 1.64, "highest_plasma_frequency_eV": 3.57, "resistivity_times_mean_free_path_along_best_axis_1e-16_ohm_m2": 17.7, "resistivity_times_mean_free_path_along_worst_axis_1e-16_ohm_m2": 71.4}, "structure": {"cell": {"a": 13.027, "b": 4.395, "c": 9.533, "beta": 111.23}, "sites": [["Ba", "2a", 0, 0, 0], ["Ba", "4i", 0.3978, 0, 0.3266], ["Ga", "4i", 0.1489, 0, 0.4264], ["Ga", "4i", 0.268, 0, 0.9458], ["Al", "4i", 0.3135, 0, 0.6969]], "relaxed_in": "r²SCAN", "starting_structure": "a calculated one from the Alexandria database"}, "ground_state": {"method": "r²SCAN", "program": "dft", "energy_above_hull_meV_per_atom": 32, "magnetic_order": "none"}, "notes_on_the_results": {"notes": ["The plasma frequency is 3.57 eV along b, 2.54 at 15° from c and 1.64 at 15° from the normal to the bc plane, with a root mean square of 2.70. On their own k-mesh, these sums have 0.47 states per eV and atom at the Fermi level.", "The resistivity times λ is 17.7 × 10⁻¹⁶ Ω m² along b, 35.6 at 12° from c and 71.4 at 12° from the normal to the bc plane, with a harmonic mean of 30.4."]}, "run_times": {"this_property": ["r²SCAN single point with band energies, 7 runs (9 atoms, 180 k-points): from 13 s (bands at 86 k-points) to 37 s (bands at 1,690 k-points) on 16 vCPUs (AMD EPYC), summing to 2.3 min.", "BoltzTraP2, band interpolation and Boltzmann transport, 4 runs (9 atoms, 5 bands): from 3 s (256 irreducible k-points) to 18 s (1,690 irreducible k-points) on 4 vCPUs (AMD EPYC), summing to 29 s.", "Together these used 38 vCPU-minutes."]}}